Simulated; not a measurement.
{"formula": "Ba3Sr4Au2", "space_group": "C2/m", "property": "Mössbauer parameters", "of": {"nucleus": "197Au"}, "method": {"name": "r²SCAN", "program": "dft", "known_error": "Those of linear gold(I) were 11 to 38% too small, and those of square-planar gold(III) up to 1.9 mm/s off, most of all where the measured one is near zero. These runs use the DFT code's usual PAW data, as the ground state did."}, "notes": ["The hyperfine field rests on the calculated magnetic order, leaves out its orbital and dipolar parts, which can be as large, and isn't given as a value. It has hardly been tested at this nucleus, and may be several times off.", "Spin–orbit coupling is left out, which can move the gradients at and beside Au. In our tests it moved some heavy elements' by next to nothing, and Bi's in Bi₂Se₃ by over half.", "The gradients are those of the magnetic state, whose order, uneven filling of the orbitals or slight distortion can give a site a gradient or an asymmetry that the structure's symmetry forbids.", "The line was fitted to shifts from −1.47 to +2.45 mm/s, so one outside that range may be further off.", "The remaining notes are on the crystal's structure and ground state.", "r²SCAN can give a metal moments that are too large, or that the real one lacks, and can choose the wrong order."], "caution": "The crystal's structure or ground state is in some doubt; see the notes after the results.", "structure": {"cell": {"a": 21.373, "b": 4.546, "c": 10.861, "beta": 117.44}, "sites": [["Ba", "2a", 0, 0, 0], ["Ba", "4i", 0.3594, 0, 0.176], ["Sr", "4i", 0.0727, 0, 0.4282], ["Sr", "4i", 0.2927, 0, 0.6941], ["Au", "4i", 0.3195, 0, 0.4295]], "relaxed_in": "r²SCAN", "starting_structure": "a calculated one from the Alexandria database"}, "values": {"sites": {"Au": {"isomer_shift_mm_per_s": null, "quadrupole_splitting_mm_per_s": 0.34, "Vzz_1e21_V_per_m2": 2.99, "asymmetry": 0.59, "Vzz_axis": "at 65° to its shortest bond (to Sr)", "contact_hyperfine_field_T": null}}}, "ground_state": {"method": "r²SCAN", "program": "dft", "energy_above_hull_meV_per_atom": null, "magnetic_order": "ferromagnetic", "kind_of_order_is_decided_in_this_method": false}, "notes_on_the_results": {"notes": ["The parameters are for atoms at rest. Velocities are for the γ ray of 77.3 keV. The splitting has the sign of eQVzz, for the ground level's tabulated quadrupole moment Q of +547 mb (Stone, IAEA, INDC(NDS)-0833, 2021).", "At Au the isomer shift comes out as +8.78 mm/s.", "At Au the calculation gives a contact hyperfine field of +14.1 T, counted as positive along the crystal's net spin moment.", "The isomer shift is against a source in Pt, from the density at the nucleus by a straight line that is fitted to the measured shifts of 12 sites. It misses those by nearly a fifth of their range, so the shift isn't given as a value.", "The remaining notes are on the crystal's structure and ground state.", "The magnetic order is undecided, since no order with opposed spins was tried.", "We don't give the energy above the hull, which is in doubt."]}, "run_times": {"this_property": ["r²SCAN single point with electric field gradients (9 atoms, 1,080 k-points, spin-polarised): 6.2 min on 16 vCPUs (Intel Xeon).", "r²SCAN single point with electric field gradients on a coarser k-mesh as a check (9 atoms, 450 k-points, spin-polarised): 4.3 min on 16 vCPUs (Intel Xeon).", "Together these used 2.8 vCPU-hours."]}}